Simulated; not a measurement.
{"formula": "SrIr3Sn2", "space_group": "P6/mmm", "property": "plasma frequency and Fermi velocity", "method": {"name": "r²SCAN", "program": "The DFT code and BoltzTraP2 26.3.1", "known_error": "In our tests on 28 metals, its plasma frequencies missed the measured ones by 13% in the median and were mostly too high, most of all in the magnets Fe and FeSn, at 1.7 and 2.6 times the measured."}, "notes": ["BoltzTraP2 interpolated the bands from 2208 irreducible k-points. The sums over the Fermi surface are at 300 K, without spin–orbit coupling. The plasma frequency is Drude's, unscreened. All electrons are taken to have one mean free path λ, which isn't calculated. Correlations that make electrons heavier are left out."], "structure": {"cell": {"a": 5.868, "c": 4.092}, "sites": [["Sr", "1a", 0, 0, 0], ["Ir", "3g", 0.5, 0, 0.5], ["Sn", "2c", "1/3", "2/3", 0]], "relaxed_in": "r²SCAN", "starting_structure": "a calculated one from the Alexandria database"}, "values": {"plasma_frequency_eV": 4.9, "rms_fermi_velocity_1e5_m_per_s": 6.58, "resistivity_times_mean_free_path_1e-16_ohm_m2": 15.4, "lowest_plasma_frequency_eV": 2.65, "highest_plasma_frequency_eV": 7.61, "resistivity_times_mean_free_path_along_best_axis_1e-16_ohm_m2": 7.16, "resistivity_times_mean_free_path_along_worst_axis_1e-16_ohm_m2": 36.4}, "ground_state": {"method": "r²SCAN", "program": "dft", "energy_above_hull_meV_per_atom": 89, "magnetic_order": "none"}, "notes_on_the_results": {"notes": ["The plasma frequency is 2.65 eV in the ab plane and 7.61 along c, with a root mean square of 4.90. On their own k-mesh, these sums have 0.43 states per eV and atom at the Fermi level.", "The resistivity times λ is 36.4 × 10⁻¹⁶ Ω m² in the ab plane and 7.16 along c, with a harmonic mean of 15.4."]}, "run_times": {"this_property": ["r²SCAN single point with band energies, 2 runs (6 atoms, 490 k-points): 13 s (bands at 144 k-points) and 27 s (bands at 60 k-points) on 4 vCPUs (Intel Xeon).", "r²SCAN single point with band energies, 8 runs (6 atoms, 490 k-points): from 4 s (bands at 360 k-points) to 17 s (bands at 1,104 k-points) on 16 vCPUs, summing to 96 s.", "BoltzTraP2, band interpolation and Boltzmann transport, 5 runs (6 atoms, 5 bands): from 5 s (60 irreducible k-points) to 51 s (2,208 irreducible k-points) on 4 vCPUs (AMD EPYC), summing to 87 s.", "Together these used 34 vCPU-minutes."]}}